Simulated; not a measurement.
{"about": "The threshold displacement energy is the least kinetic energy that one atom of a crystal has to be given for a defect to be left behind. It decides which ions and electrons damage the crystal in plasma etching, ion implantation and electron microscopy, and it depends strongly on the direction of the kick.", "case": "Si, bonded to 4 Si, in Si (diamond structure), kicked in one direction (about 3° off [2 2 1], 19° from pointing at a bonded neighbour)", "series": ["Displacing Si, bonded to 4 Si, in Si (diamond structure), as the kick's direction (indexed in cubic axes) changes", "Displacing an atom A, bonded to 4 A, in crystals A of the diamond structure, with the kick's direction fixed (about 3° off [2 2 1], 19° from pointing at a bonded neighbour), as the crystal changes"], "method": "Born–Oppenheimer molecular dynamics in r²SCAN, in VASP (plane waves to 300 eV, the PAW files Si, one mean-value k-point, no spin, and Gaussian smearing of 0.1 eV), in a cell of 144 atoms at the lattice constants of r²SCAN. One atom of the relaxed crystal is given the kick, and our own velocity Verlet integrator moves the atoms on VASP's forces. Friction on the half of the atoms that lie farthest from the kick stands in for the rest of the crystal. A trajectory ends once every atom is back on a site of its own element, though not necessarily its first one, or once the damage has stopped changing. In this crystal the damage was watched for twice as long as in others, and wasn't relaxed, so it's read from the last, warm frame. Its thresholds may therefore be too low. In a test with a classical potential, 2 of the 18 vacancies that this rule found healed when they were relaxed, and one became a bond defect. In this crystal's own trajectories, some damage healed only after 0.6 to 1.2 ps, but all 16 of the thresholds' pairs that were followed to about 3 ps lasted. The kick is raised in strides of 20%, or more while no atom gets far, and the first stride that leaves damage is halved. Where an atom first went over 1.8 bonds and came back, at under two thirds of the threshold, the kicks 9.5% on either side are tried too.", "limits": "The nuclei are classical and start at rest, with no thermal or zero-point motion, which would blur the threshold. The electrons stay in their lowest state without spin, so excited states and doping play no part. The cell as a whole is neutral, though a vacancy and an interstitial in it can take opposite charges. Damage counts as lasting if it's still there at the end, however small the barrier to its healing, so much of it may not survive at room temperature. A stronger kick doesn't always leave more damage, and a narrow window of damage can be missed between the kicks that were tried, or below them.", "tests_of_the_method": "The cell's size, the friction and the rules for ending a trajectory were tested without DFT, on 180 thresholds in eight classical models of Si, diamond, SiC, GaN, CdTe, quartz and MgO, against longer runs in cells of about 4,000 atoms with no friction, and with the damage relaxed in both. Of the thresholds for any damage, 60% were the same and 86% within 20%, but 8% differed by over a factor of 1.5, and those for a vacancy and an interstitial did about as well. In the same models a search in steps of 9.5% found a lower window of damage in a tenth of the cases, a median 30% lower. The PAW files' errors at short range are from two free atoms' energy in r²SCAN, in VASP at 400 eV, less that with all electrons, in PySCF. Of 24 relaxed vacancy–interstitial pairs that were drawn at random (in Al2O3, AlN, GaAs, Ge, MgO, Si3N4, SiC, SiGe, SiO2), and run for 0.5 ps at about 250 K, 24 lasted. ", "lab_check": "In tetrahedral semiconductors this method passed its check against measurements. It sets r²SCAN's least threshold for a vacancy and an interstitial, over 10 to 16 directions, against one study's least threshold for each atom, as measured by irradiation with electrons: Si in Si, 10.4 against 12.9 eV (−19%, Loferski and Rappaport, Phys. Rev. 111, 432 (1958)); Ge in Ge, 9.52 against 14.5 eV (−34%, Loferski and Rappaport, Phys. Rev. 111, 432 (1958)); C in diamond, 31.1 against 35 eV (−11%, Phys. Rev. B 14, 3690 (1976)); C in SiC (3C), 18 against 21 eV (−14%, Limoge, C. R. Physique 9, 370 (2008)); As in GaAs, 10.4 against 10 eV (+4%, Barry et al., IEEE Trans. Nucl. Sci. 37, 1726 (1990)); P in InP, 10.4 against 8 eV (+30%, Massarani and Bourgoin, Phys. Rev. B 34, 2470 (1986)); Ga in GaN, 23.7 against 19 eV (+25%, IEEE Trans. Nucl. Sci. (2002)). The median error is 19%, against a pass mark of 25%. Of the 13 pairs whose measured values differ by a factor of 1.5 or more, 11 are in the right order, against a mark of 80%, and the error in their log ratios is 32% of those ratios' size, against a mark of 50%. Our rule for an empty site was changed after InP's first results had been seen. That is 7 of the 14 atoms that were planned, and the rest were left out for their cost and their little use in chips. Indium in InP wasn't among them, as its two measurements disagree (3 to 4 eV, and 6.7), but our 10.4 eV is at least 55% over both, and with 6.7 the pairs' order would just miss its mark. Our damage may be among any element and has to last only a picosecond or less, whereas a measurement is put down to one element, and sees only defects that last far longer.", "crystal_in_r²SCAN": {"name": "Si (diamond structure)", "axes_in_which_directions_are_indexed_Å": {"a": [5.44, 0.0, 0.0], "b": [0.0, 5.44, 0.0], "c": [0.0, 0.0, 5.44]}, "volume_per_atom_Å³": 20.12, "masses_Da": {"Si": 28.08}, "shortest_distance_between_the_supercell's_images_Å": 15.9, "the_struck_atom's_bonds_Å": {"Si": [2.36, 2.36, 2.36, 2.36]}, "the_struck_atom's_Bader_charge": 0.0, "mean_Bader_charges": {"Si": 0.0}}, "direction": {"name": "about 3° off [2 2 1], 19° from pointing at a bonded neighbour", "unit_vector": [0.671, 0.684, 0.284], "atoms_near_its_line": [{"element": "Si", "ahead_Å": 2.23, "aside_Å": 0.76}, {"element": "Si", "ahead_Å": 3.69, "aside_Å": 1.09}]}, "threshold_displacement_energy_in_r²SCAN": {"for_any_lasting_damage": {"eV": 15.0, "between_eV": [14.3, 15.7]}, "for_a_vacancy_and_an_interstitial": {"eV": 15.0, "between_eV": [14.3, 15.7]}, "about": "Each is the middle of the two kicks that it lies between. The second needs an empty site: one that is left over when as many sites as possible are each given an atom of their own, within 0.8 of their shortest bond, or 0.65 for an atom of another element that has a nearer site. Since this crystal's frames are warm, the atom that started on a site also fills it from within a whole bond, if it's on no other site. The second is usually sought up to three times the first, or 153 eV. The first also counts switched bonds and swapped atoms. Either counts damage among any of the crystal's elements, and not only the struck one."}, "kicks_tried_in_r²SCAN": [{"kick_eV": 6.91, "outcome": "no damage: the crystal healed", "farthest_move_of_the_struck_atom_Å": 0.89, "most_kinetic_energy_of_another_atom_eV": 3.5, "fs": 177, "steps": 54, "drift_in_energy_as_percent_of_the_kick": 0.0}, {"kick_eV": 8.29, "outcome": "no damage: the crystal healed", "farthest_move_of_the_struck_atom_Å": 1.02, "most_kinetic_energy_of_another_atom_eV": 4.1, "fs": 170, "steps": 54, "drift_in_energy_as_percent_of_the_kick": -0.6}, {"kick_eV": 9.95, "outcome": "no damage: the crystal healed", "farthest_move_of_the_struck_atom_Å": 1.28, "most_kinetic_energy_of_another_atom_eV": 5.0, "fs": 206, "steps": 63, "drift_in_energy_as_percent_of_the_kick": -0.6}, {"kick_eV": 11.9, "outcome": "no damage: the crystal healed", "farthest_move_of_the_struck_atom_Å": 1.74, "most_kinetic_energy_of_another_atom_eV": 6.1, "fs": 289, "steps": 90, "drift_in_energy_as_percent_of_the_kick": -0.5}, {"kick_eV": 14.3, "outcome": "no damage: the crystal healed", "farthest_move_of_the_struck_atom_Å": 2.19, "most_kinetic_energy_of_another_atom_eV": 7.5, "fs": 337, "steps": 99, "drift_in_energy_as_percent_of_the_kick": -0.9}, {"kick_eV": 15.7, "outcome": "damage (empty sites: 1 Si; atoms midway into an empty site, as part of a split vacancy: 1 Si; atoms between sites or sharing one: 1 Si)", "farthest_move_of_the_struck_atom_Å": 2.36, "most_kinetic_energy_of_another_atom_eV": 8.2, "fs": 906, "steps": 210, "drift_in_energy_as_percent_of_the_kick": -0.4}, {"kick_eV": 17.2, "outcome": "damage (empty sites: 1 Si; atoms between sites or sharing one: 1 Si)", "farthest_move_of_the_struck_atom_Å": 2.5, "most_kinetic_energy_of_another_atom_eV": 9.1, "fs": 597, "steps": 152, "drift_in_energy_as_percent_of_the_kick": -0.4}], "course_of_the_weakest_damaging_kick_in_r²SCAN": {"kick_eV": 15.7, "columns": ["fs", "the struck atom's distance from its site, Å", "its kinetic energy, eV", "the cell's potential energy, eV"], "rows": [[3.27, 0.34, 14.71, 0.98], [5.54, 0.56, 12.5, 3.08], [8.06, 0.77, 8.68, 6.28], [11.22, 0.98, 4.37, 7.96], [16.68, 1.17, 2.86, 4.55], [24.25, 1.35, 2.58, 5.06], [37.65, 1.67, 1.77, 7.95], [55.36, 2.06, 0.87, 11.49], [86.27, 2.35, 0.02, 13.62]], "highest_potential_energy": {"eV": 13.69, "as_percent_of_the_kick": 87, "fs": 91.2, "the_struck_atom's_distance_from_its_site_Å": 2.31}, "most_kinetic_energy_of_another_atom": {"element": "Si", "eV": 8.24, "fs": 18.2}, "closest_approaches_Å": {"Si–Si": 1.66}, "error_of_the_PAW_files_for_two_free_atoms_that_close_as_percent_of_the_kick": {"Si–Si": -0.4}}, "what_it_leaves_in_r²SCAN": {"kick_eV": 15.7, "the_struck_atom_ends": "on its own site, 0.3 Å from its start", "empty_sites": [{"element": "Si", "from_the_struck_atom's_site_Å": 2.36}], "atoms_out_of_place": 2, "those_atoms": [{"atom": "another Si (number 19)", "moved_Å": 4.73, "nearest_site": "Si", "from_that_site_Å": 2.2, "from_the_nearest_empty_site_or_its_periodic_image_Å": 4.73, "neighbours_Å": [["Si", 2.38], ["Si", 2.4], ["Si", 2.45], ["Si", 2.52], ["Si", 2.61], ["Si", 2.64], ["Si", 2.74]]}, {"atom": "another Si (number 22)", "moved_Å": 1.24, "nearest_site": "Si", "from_that_site_Å": 1.14, "from_the_nearest_empty_site_or_its_periodic_image_Å": 1.14, "neighbours_Å": [["Si", 2.54], ["Si", 2.62], ["Si", 2.64], ["Si", 2.69], ["Si", 2.7], ["Si", 2.8]], "note": "It's the middle of a split vacancy."}], "atoms_that_took_a_like_atom's_site": 0}, "energies_by_method": {"about": "Single points in VASP, without spin, on the r²SCAN structures from the kick of 15.7 eV, each less the perfect cell's energy in the same method. They show how far the methods agree on the energies behind the threshold, and aren't thresholds themselves.", "potential_energy_of_its_highest_frame": {"r²SCAN": {"eV": 13.69}, "PBEsol": {"eV": 11.52, "percent_over_r²SCAN": -15.9}, "RPBE": {"eV": 12.31, "percent_over_r²SCAN": -10.1}, "HSE06": {"eV": 14.2, "percent_over_r²SCAN": 3.7}, "with_other_settings": {"r²SCAN on four k-points": {"eV": 13.59, "percent_over_r²SCAN": -0.7}}, "the_methods_agree_on_its_sign": true}}, "projectiles_from_r²SCAN's_threshold_for_any_damage": {"about": "The least energy with which each could hand a free atom of this element 15.0 eV, in one head-on collision. These aren't a real ion's thresholds: it loses energy on its way in and pushes on several atoms at once, but in a compound can hand on more by way of another element's atom.", "ions_eV": {"H": 112.0, "He": 34.3, "B": 18.7, "F": 15.6, "Ar": 15.5, "As": 18.9, "Xe": 25.8}, "electron_keV": 165.0}, "structures": {"about": "Lengths are in Å, positions are Cartesian, and atoms are counted from 0.", "primitive_cell": {"symbols": ["Si", "Si"], "cell": [[0.0, 2.72, 2.72], [2.72, 0.0, 2.72], [2.72, 2.72, 0.0]], "positions": [[4.0801, 4.0801, 4.0801], [0.0, 0.0, 0.0]]}, "struck_atom_of_the_primitive_cell": 0, "supercell_in_primitive_vectors": [[-5, 2, 2], [-2, 5, -1], [-1, -2, -2]], "struck_atom_of_the_supercell": {"number": 0, "starts_at": [12.24, -17.68, -4.08]}, "supercell_after_the_kick_of_15.7_eV": {"symbols": ["Si", "Si", "Si", "Si", "Si", "Si", "Si", "Si", "Si", "Si", "Si", "Si", "Si", "Si", "Si", "Si", "Si", "Si", "Si", "Si", "Si", "Si", "Si", "Si", "Si", "Si", "Si", "Si", "Si", "Si", "Si", "Si", "Si", "Si", "Si", "Si", "Si", "Si", "Si", "Si", "Si", "Si", "Si", "Si", "Si", "Si", "Si", "Si", "Si", "Si", "Si", "Si", "Si", "Si", "Si", "Si", "Si", "Si", "Si", "Si", "Si", "Si", "Si", "Si", "Si", "Si", "Si", "Si", "Si", "Si", "Si", "Si", "Si", "Si", "Si", "Si", "Si", "Si", "Si", "Si", "Si", "Si", "Si", "Si", "Si", "Si", "Si", "Si", "Si", "Si", "Si", "Si", "Si", "Si", "Si", "Si", "Si", "Si", "Si", "Si", "Si", "Si", "Si", "Si", "Si", "Si", "Si", "Si", "Si", "Si", "Si", "Si", "Si", "Si", "Si", "Si", "Si", "Si", "Si", "Si", "Si", "Si", "Si", "Si", "Si", "Si", "Si", "Si", "Si", "Si", "Si", "Si", "Si", "Si", "Si", "Si", "Si", "Si", "Si", "Si", "Si", "Si", "Si", "Si"], "cell": [[10.8802, -8.1601, -8.1601], [10.8802, -8.1601, 8.1601], [-10.8802, -8.1601, -8.1601]], "positions": [[12.43, -17.67, -3.87], [8.23, -21.79, -8.25], [17.71, -15.0, -1.44], [13.63, -19.0, -5.43], [6.7, -12.11, -9.53], [2.72, -16.33, -13.62], [9.47, -12.22, -6.75], [5.44, -16.31, -10.89], [9.53, -14.98, -4.1], [5.49, -19.01, -8.12], [12.25, -12.31, -4.01], [8.17, -16.29, -8.15], [12.49, -15.25, -1.41], [8.24, -18.92, -5.41], [14.98, -12.27, -1.3], [11.07, -16.3, -5.29], [17.7, -9.48, -1.38], [13.67, -13.74, -5.36], [17.74, -12.17, 1.4], [16.38, -13.79, 0.15], [20.47, -9.44, 1.42], [16.28, -13.6, -2.75], [3.35, -8.93, -10.33], [-0.01, -13.61, -13.65], [6.71, -9.4, -6.86], [2.68, -13.62, -10.91], [9.52, -6.82, -6.83], [5.28, -10.63, -10.82], [6.76, -12.22, -4.13], [2.72, -16.31, -8.17], [9.52, -9.54, -4.05], [5.45, -13.58, -8.21], [12.21, -6.83, -4.13], [8.13, -10.85, -8.1], [9.57, -12.33, -1.32], [5.43, -16.28, -5.44], [12.21, -9.51, -1.31], [8.13, -13.61, -5.43], [14.96, -6.81, -1.37], [10.9, -10.92, -5.4], [12.25, -12.25, 1.39], [8.14, -16.36, -2.73], [14.96, -9.49, 1.36], [11.01, -13.72, -2.64], [17.66, -6.78, 1.34], [13.62, -10.9, -2.62], [17.66, -9.49, 4.08], [13.48, -13.69, 0.01], [1.3, -9.6, -6.9], [-2.74, -13.6, -10.87], [3.97, -6.97, -6.78], [-0.01, -10.88, -11.01], [4.07, -9.57, -4.09], [-0.01, -13.6, -8.17], [6.8, -6.85, -4.04], [2.69, -10.76, -8.45], [9.54, -4.08, -4.09], [5.23, -8.23, -8.39], [6.75, -9.6, -1.35], [2.73, -13.53, -5.51], [9.53, -6.81, -1.36], [5.42, -10.87, -5.5], [12.22, -4.1, -1.42], [8.17, -8.15, -5.43], [6.78, -12.29, 1.34], [2.74, -16.31, -2.74], [9.47, -9.54, 1.4], [5.42, -13.57, -2.74], [12.25, -6.78, 1.34], [8.17, -10.95, -2.72], [14.95, -3.97, 1.21], [10.89, -8.15, -2.74], [12.25, -9.52, 4.09], [8.15, -13.66, 0.01], [14.94, -6.74, 4.05], [10.83, -10.87, 0.02], [17.65, -6.82, 6.76], [13.62, -10.85, 2.73], [-1.33, -6.85, -6.82], [-5.45, -10.86, -10.88], [1.32, -6.81, -4.07], [-2.69, -10.87, -8.15], [4.07, -4.09, -4.09], [0.04, -8.19, -8.22], [1.37, -9.46, -1.37], [-2.71, -13.64, -5.42], [4.12, -6.79, -1.33], [0.02, -10.88, -5.46], [6.81, -4.04, -1.35], [2.56, -8.33, -5.37], [9.54, -1.38, -1.4], [5.44, -5.5, -5.41], [4.13, -9.47, 1.37], [-0.01, -13.61, -2.74], [6.83, -6.81, 1.3], [2.69, -10.88, -2.72], [9.53, -4.09, 1.38], [5.41, -8.2, -2.71], [6.78, -9.55, 4.07], [2.68, -13.61, 0.0], [9.54, -6.83, 4.08], [5.4, -10.91, 0.06], [12.23, -4.09, 4.06], [8.16, -8.21, -0.04], [12.24, -6.82, 6.79], [8.13, -10.94, 2.73], [14.92, -4.07, 6.82], [10.89, -8.17, 2.7], [-1.37, -4.09, -4.06], [-5.47, -8.15, -8.15], [-1.41, -6.75, -1.37], [-5.45, -10.86, -5.44], [1.37, -4.13, -1.36], [-2.74, -8.15, -5.43], [4.05, -1.36, -1.35], [-0.02, -5.44, -5.41], [1.38, -6.71, 1.35], [-2.72, -10.86, -2.73], [4.06, -4.12, 1.44], [-0.03, -8.14, -2.71], [6.8, -1.35, 1.35], [2.73, -5.5, -2.73], [4.11, -7.08, 4.21], [0.0, -10.78, -0.03], [6.79, -4.08, 4.08], [2.72, -8.12, 0.05], [9.53, -1.35, 4.06], [5.46, -5.41, 0.0], [9.56, -4.02, 6.77], [5.51, -8.1, 2.68], [12.24, -4.04, 9.5], [8.21, -8.27, 5.41], [-1.32, -1.44, -1.31], [-5.48, -5.41, -5.41], [1.35, -1.41, 1.38], [-2.8, -5.38, -2.73], [4.07, 1.38, 1.37], [0.03, -2.75, -2.71], [4.09, -1.35, 4.11], [-0.08, -5.39, 0.01], [6.77, 1.37, 4.08], [2.72, -2.77, 0.01], [4.09, 4.15, 4.11], [0.02, -0.04, 0.0]]}}, "run_times": ["r²SCAN relaxation of the crystal's own cell in VASP (2 atoms): 25 s on 16 vCPUs (AMD EPYC).", "r²SCAN relaxation in VASP (144 atoms): 186 s on 32 vCPUs (AMD EPYC).", "a leg of a r²SCAN trajectory in VASP, 9 runs (144 atoms): 873 to 3,635 s each on 32 vCPUs (AMD EPYC, Intel Xeon).", "single points in VASP (r²SCAN, PBEsol, RPBE), 2 runs (144 atoms): 97 to 143 s each on 32 vCPUs (Intel Xeon).", "single point in VASP (r²SCAN), 2 runs (144 atoms): 184 to 216 s each on 32 vCPUs (Intel Xeon).", "single points in VASP (r²SCAN, HSE06), 2 runs (144 atoms): 1,165 to 1,537 s each on 32 vCPUs (AMD EPYC).", "r²SCAN single point in VASP, with Bader's charges by critic2 (144 atoms): 74 s on 32 vCPUs (AMD EPYC)."]}